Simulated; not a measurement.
{"formula": "Sc4Zn3Sn", "space_group": "R-3m", "property": "Mössbauer parameters", "of": {"nucleus": "119Sn"}, "method": {"name": "r²SCAN", "program": "dft", "known_error": "In our tests its isomer shifts missed 27 measured ones by 0.12 mm/s on average, and its splittings were typically a quarter off, and too large for tin(II)."}, "notes": ["The parameters are for atoms at rest. Velocities are for the γ ray of 23.87 keV. The splitting has the sign of eQVzz, for the excited level's tabulated quadrupole moment Q of −132 mb (Stone, IAEA, INDC(NDS)-0833, 2021).", "The isomer shift is against CaSnO₃ or SnO₂, from the density at the nucleus by a straight line that is fitted to the measured shifts of 27 sites. How well it ranks similar crystals hasn't been tested.", "Spin–orbit coupling is left out, which can move the gradients at and beside Sn. In our tests it moved some heavy elements' by next to nothing, and Bi's in Bi₂Se₃ by over half."], "values": {"sites": {"Sn": {"isomer_shift_mm_per_s": 1.79, "quadrupole_splitting_mm_per_s": -0.1, "Vzz_1e21_V_per_m2": 1.16, "asymmetry": 0, "Vzz_axis": "along c (towards a neighbouring Sc)"}}}, "structure": {"cell": {"a": 4.777, "c": 23.621}, "sites": [["Sc", "6c", 0, 0, 0.1204], ["Sc", "6c", 0, 0, 0.3713], ["Zn", "3a", 0, 0, 0], ["Zn", "6c", 0, 0, 0.254], ["Sn", "3b", 0, 0, 0.5]], "relaxed_in": "r²SCAN", "starting_structure": "a calculated one from the Alexandria database"}, "ground_state": {"method": "r²SCAN", "program": "dft", "energy_above_hull_meV_per_atom": 54, "magnetic_order": "none"}, "notes_on_the_results": {"notes": ["By Löwdin's projections, Sn's valence shell holds 1.45 s and 3.64 p electrons, of which the p orbital along the axis of Vzz holds 1.20 electrons, and the two across it 1.22 each on average. These counts move charge from anions to cations, so they compare only between sites with like neighbours, and to about 0.03 electron. In our tests an imbalance of under 0.2 electron followed the gradient poorly. In a few test crystals an s electron was worth about +3.6 mm/s of shift, and a p electron −0.4."]}, "run_times": {"this_property": ["r²SCAN single point with electric field gradients, 2 runs (8 atoms): 8 s (1,323 k-points) and 14 s (2,916 k-points) on 16 vCPUs (AMD EPYC).", "r²SCAN single point (8 atoms, 784 k-points): 22 s on 4 vCPUs (AMD EPYC).", "Together these used 7.3 vCPU-minutes."]}}